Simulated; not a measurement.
{"formula": "LaSeCl", "space_group": "Pnma", "property": "phonon spectrum", "method": {"name": "harmonic phonons by finite displacements in r²SCAN+rVV10", "program": "The DFT code for the forces and phonopy 4.13 for the interpolation, with our own scripts for the force constants and sums", "known_error": "In our tests of r²SCAN on insulators without moments, the highest optical frequency at Γ, without any longitudinal shift, was typically 1.3% from the measured one (91 crystals) and the entropy at 298 K 1.2% (62), with nine in ten within about 6 and 4%, but one soft polar mode was 30% too low."}, "notes": ["The force constants are from frozen waves at 8 distinct wavevectors, on a superlattice that is at least 8 Å across.", "The LO–TO splitting is from Born charges and ε∞ found by perturbation theory with r²SCAN.", "The optical frequencies at Γ are without the shift of the longitudinal modes.", "On a superlattice under 10 Å across the displacements may be off by 5% or more, since it has few of the long waves on which they rest.", "The sums over the modes are given whether or not the crystal survives to each temperature, and leave out anharmonicity and thermal expansion.", "An instability between the calculated wavevectors could be missed, as could a weak one to a uniform strain.", "The Debye temperature is that of a Debye spectrum with the same mean frequency, and can lie far from the usual one, which rests on the sound waves.", "The dispersion's lines are in the reciprocal axes of the conventional cell, and run from Γ up to the wave that doubles the primitive cell. A point with * is interpolated, which is least sure for the lowest branches, and can make a real mode imaginary. At ζ = 0 the longitudinal modes have their shift for that direction. On a superlattice under 10 Å across, a low mode with * can be off by half or more, as one was in our test of HfVGe.", "Wavevectors q are in the reciprocal axes of the conventional cell.", "The remaining notes are on the crystal's structure and ground state.", "The gap in r²SCAN+rVV10 is typically 20 to 30% too narrow, by our tests."], "values": {"has_imaginary_modes": false, "highest_frequency_cm-1": 261, "optical_frequencies_at_gamma_cm-1": [64, 72, 73, 80, 87, 94, 95, 119, 120, 121, 122, 123, 127, 128, 128, 129, 133, 138, 143, 145, 159, 179, 180, 184, 191, 195, 197, 220, 229, 229, 233, 235, 240], "highest_longitudinal_frequency_at_gamma_cm-1": 261, "frequencies_at_zone_boundary_cm-1": {"q = (0, 0, 1/2)": [41, 41, 45, 45, 77, 77, 78, 78, 97, 97, 115, 115, 122, 122, 126, 126, 127, 127, 131, 131, 144, 144, 161, 161, 182, 182, 183, 183, 198, 198, 229, 229, 233, 233, 253, 253], "q = (1/2, 0, 0)": [50, 50, 56, 56, 72, 72, 74, 74, 95, 95, 110, 110, 119, 119, 121, 121, 124, 124, 134, 134, 151, 151, 165, 165, 184, 184, 197, 197, 207, 207, 228, 228, 228, 228, 238, 238], "q = (1/2, 0, 1/2)": [62, 62, 65, 65, 67, 67, 71, 71, 104, 104, 113, 113, 122, 122, 122, 122, 123, 123, 129, 129, 135, 135, 168, 168, 184, 184, 187, 187, 202, 202, 228, 228, 237, 237, 242, 242], "q = (1/2, 1/2, 0)": [70, 70, 70, 70, 90, 90, 90, 90, 113, 113, 113, 113, 120, 120, 120, 120, 129, 129, 129, 129, 141, 141, 141, 141, 177, 177, 177, 177, 206, 206, 206, 206, 241, 241, 241, 241], "q = (0, 1/2, 1/2)": [70, 70, 76, 76, 88, 88, 94, 94, 104, 104, 105, 105, 109, 109, 121, 121, 123, 123, 132, 132, 142, 142, 160, 160, 172, 172, 177, 177, 205, 205, 213, 213, 241, 241, 242, 242], "q = (1/2, 1/2, 1/2)": [70, 70, 70, 70, 87, 87, 87, 87, 107, 107, 107, 107, 120, 120, 120, 120, 136, 136, 136, 136, 142, 142, 142, 142, 176, 176, 176, 176, 207, 207, 207, 207, 242, 242, 242, 242], "q = (0, 1/2, 0)": [73, 73, 76, 76, 85, 85, 89, 89, 102, 102, 112, 112, 114, 114, 126, 126, 128, 128, 137, 137, 138, 138, 146, 146, 171, 171, 179, 179, 206, 206, 215, 215, 240, 240, 242, 242]}, "dispersion_cm-1": {"(ζ, 0, 0)": {"ζ = 0": [0, 0, 0, 64, 72, 73, 80, 87, 94, 99, 119, 121, 122, 123, 127, 128, 128, 129, 133, 138, 138, 143, 159, 172, 180, 184, 191, 195, 197, 210, 220, 229, 229, 235, 240, 241], "ζ = 1/4*": [26, 31, 48, 66, 66, 73, 74, 81, 85, 105, 117, 117, 120, 122, 125, 126, 126, 127, 128, 140, 143, 147, 159, 170, 182, 184, 196, 197, 198, 210, 222, 229, 229, 235, 237, 239], "ζ = 1/2": [50, 50, 56, 56, 72, 72, 74, 74, 95, 95, 110, 110, 119, 119, 121, 121, 124, 124, 134, 134, 151, 151, 165, 165, 184, 184, 197, 197, 207, 207, 228, 228, 228, 228, 238, 238]}, "(0, ζ, 0)": {"ζ = 0": [0, 0, 0, 64, 72, 73, 80, 87, 94, 95, 119, 120, 121, 122, 123, 127, 128, 129, 133, 138, 143, 145, 159, 168, 179, 180, 191, 195, 197, 220, 229, 229, 230, 233, 235, 240], "ζ = 1/4*": [44, 48, 70, 76, 86, 87, 87, 95, 103, 103, 108, 115, 117, 118, 118, 122, 124, 127, 129, 130, 141, 146, 148, 158, 175, 175, 182, 189, 201, 213, 222, 224, 233, 239, 239, 240], "ζ = 1/2": [73, 73, 76, 76, 85, 85, 89, 89, 102, 102, 112, 112, 114, 114, 126, 126, 128, 128, 137, 137, 138, 138, 146, 146, 171, 171, 179, 179, 206, 206, 215, 215, 240, 240, 242, 242]}, "(0, 0, ζ)": {"ζ = 0": [0, 0, 0, 64, 72, 73, 80, 87, 95, 97, 119, 120, 121, 122, 123, 127, 128, 129, 133, 138, 141, 145, 159, 167, 179, 180, 184, 191, 195, 197, 229, 229, 233, 235, 240, 261], "ζ = 1/4*": [21, 23, 41, 56, 66, 75, 79, 85, 94, 110, 112, 116, 120, 121, 125, 126, 126, 129, 132, 139, 142, 143, 159, 165, 180, 180, 183, 187, 196, 198, 229, 229, 232, 235, 245, 259], "ζ = 1/2": [41, 41, 45, 45, 77, 77, 78, 78, 97, 97, 115, 115, 122, 122, 126, 126, 127, 127, 131, 131, 144, 144, 161, 161, 182, 182, 183, 183, 198, 198, 229, 229, 233, 233, 253, 253]}}, "density_of_states": {"bin_width_cm-1": 20, "percent_of_modes": [0, 1, 3, 11, 9, 14, 20, 7, 6, 7, 7, 8, 6]}, "mean_frequency_cm-1": 142, "mean_frequency_by_element_cm-1": {"La": 106, "Se": 127, "Cl": 195}, "debye_temperature_of_the_mean_frequency_K": 273, "widest_gap_cm-1": 0, "zero_point_energy_meV_per_atom": 26.5, "vibrational_free_energy_meV_per_atom": {"50 K": 26, "100 K": 21, "200 K": -1, "298 K": -34, "600 K": -179, "1000 K": -431}, "vibrational_entropy_J_per_K_mol_atoms": {"50 K": 4.2, "100 K": 13.5, "200 K": 27.7, "298 K": 37.0, "600 K": 54.0, "1000 K": 66.7}, "isochoric_heat_capacity_J_per_K_mol_atoms": {"50 K": 8.8, "100 K": 17.6, "200 K": 22.6, "298 K": 23.9, "600 K": 24.7, "1000 K": 24.8}, "isochoric_specific_heat_at_298_K_J_per_g_K": 0.282, "mean_on_site_force_constant_N_per_m": {"La": 106, "Se": 80, "Cl": 84}, "rms_displacement_along_one_axis_at_298_K_Å": {"La": 0.087, "Se": 0.09, "Cl": 0.094}, "rms_displacement_along_one_axis_at_0_K_Å": {"La": 0.037, "Se": 0.043, "Cl": 0.052}, "rms_displacement_by_axis_at_298_K_Å": {"La": {"a": 0.088, "b": 0.084, "c": 0.089}, "Se": {"a": 0.088, "b": 0.09, "c": 0.092}, "Cl": {"a": 0.096, "b": 0.095, "c": 0.091}}}, "structure": {"cell": {"a": 7.606, "b": 4.347, "c": 9.101}, "sites": [["La", "4c", 0.2416, 0.25, 0.1312], ["Se", "4c", 0.0411, 0.25, 0.8282], ["Cl", "4c", 0.1345, 0.25, 0.44]], "relaxed_in": "r²SCAN+rVV10", "starting_structure": "a calculated one from the Materials Project"}, "ground_state": {"method": "r²SCAN+rVV10", "program": "dft", "energy_above_hull_meV_per_atom": 0, "magnetic_order": "none"}, "notes_on_the_results": {"notes": ["The zone's boundary is listed only where a wave doubles the cell. The softest mode there has 62% of its kinetic energy on La, 26% on Se and 12% on Cl, and moves the atoms mostly along b. La moves furthest.", "The spectrum has no gap wider than 6 cm⁻¹."]}, "run_times": {"this_property": ["r²SCAN+rVV10 single point (12 atoms, 96 k-points): 16 s on 4 vCPUs (AMD EPYC).", "r²SCAN+rVV10 single point, 50 runs: from 10 s (12 atoms, 96 k-points) to 35 s (24 atoms, 48 k-points) on 16 vCPUs, summing to 20 min.", "r²SCAN DFPT permittivity and Born charges with their ground state (12 atoms, 54 k-points, further k-points of its own for the field's response): 36 s on 16 vCPUs (AMD EPYC).", "phonopy, phonon spectrum and thermal properties from given force constants (12 atoms): 2 s on 4 vCPUs (AMD EPYC).", "phonopy, phonon density of states from given force constants (12 atoms): 2 s on 4 vCPUs (AMD EPYC).", "phonopy, phonon dispersion from given force constants (12 atoms): 2 s on 4 vCPUs (AMD EPYC).", "Together these used 5.5 vCPU-hours."]}}